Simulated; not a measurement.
{"formula": "Si2ON2", "space_group": "Cmc2_1", "property": "phonon-limited carrier mobility", "of": {"carriers": "holes"}, "method": {"name": "Iterated Boltzmann equation with all phonons and electron–phonon matrix elements in PBEsol at the structure given, dipoles and quadrupoles included, on bands that our own script fitted to HSE06's, without spin–orbit coupling", "program": "ABINIT 10.8.3, and our DFT code for HSE06's bands", "known_error": "It leaves out defects, dopants, polarons and two-phonon scattering, and our tests, in which ten mobilities came out 0.7 to 3.2 times those measured, had no carriers as heavy as these."}, "notes": ["The conductivity mass is the harmonic mean over three axes.", "Values without an axis are means over directions.", "The acoustic phonons' share is that of the resistivity's mean over directions, on the coarser mesh of wavevectors.", "The remaining notes are on the crystal's structure and ground state.", "The gap in r²SCAN is typically 20 to 30% too narrow, by our tests."], "caution": "Some of these results are doubtful; see the notes after them.", "structure": {"cell": {"a": 8.885, "b": 5.502, "c": 4.856}, "sites": [["Si", "8b", 0.1768, 0.1506, 0], ["O", "4a", 0, 0.2108, 0.0513], ["N", "8b", 0.2183, 0.1241, 0.6552]], "relaxed_in": "r²SCAN", "starting_structure": "a measured one from the Crystallography Open Database"}, "values": {"drift_mobility_300K_cm2_per_V_s": 11, "drift_mobility_by_axis_300K_cm2_per_V_s": {"a": 11, "b": 15, "c": 5.9}, "weighted_mobility_300K_cm2_per_V_s": 47, "diffusion_coefficient_300K_cm2_per_s": 0.28, "momentum_relaxation_time_300K_fs": 16, "acoustic_branches_share_of_resistance_to_nearest_5_percent": 35, "conductivity_mass_300K_in_electron_masses": 2.7, "conductivity_mass_by_axis_300K_in_electron_masses": {"a": 2.6, "b": 2.0, "c": 5.0}, "density_of_states_mass_of_all_valleys_300K_in_electron_masses": 2.7, "effective_density_of_states_300K_1e19_per_cm3": 11, "modelled_seebeck_coefficient_at_1e18_per_cm3_300K_microvolt_per_K": 570, "modelled_highest_power_factor_300K_microwatt_per_cm_K2": 5.2, "electronic_permittivity": 3.1, "static_permittivity": 5.9, "highest_phonon_energy_meV": 153}, "measured": ["The measured static permittivity is 6.17, by dielectric measurement at 1 MHz, on a dense polycrystal hot-pressed with 2 mol% Li₂O (Tong et al., Journal of the European Ceramic Society, 2007).", "A static permittivity can change greatly with temperature where a phonon is soft."], "ground_state": {"method": "r²SCAN", "program": "our DFT code", "energy_above_hull_meV_per_atom": 0, "magnetic_order": "none"}, "notes_on_the_results": {"notes": ["The holes lie in one valley at Γ.", "The permittivities are PBEsol's, with its gap widened by 1.58 eV, as much as HSE06 widens it between PBEsol's edges. 1/ε∞ − 1/ε₀, together with the polar phonons' energy, sets how strongly those of long wavelength scatter. At shorter wavelengths the scattering keeps more of PBEsol's own screening.", "The Seebeck coefficient and the power factor are from a model with these carriers alone, in which the conductivity is a power of the energy, fitted to the Boltzmann equation's solution. The power factor is the highest within the doping that the model covers, at about 10²⁰ per cm³. The model leaves out scattering by dopants, screening by their carriers, and phonon drag. In our tests on 19 samples of seven crystals, within the doping that it covers, it gave 0.3 to 1.4 times the measured Seebeck coefficients, and typically 0.8 times. It gave 1.2 to 6 times four measured power factors. Whether a crystal with so wide a gap can be doped that far isn't calculated. With a third as many wavevectors the power factor is 11% higher.", "With PBEsol's own bands (conductivity mass 3 mₑ) and electronic permittivity (3.4), the mobility would be about 0.88 times as high. With a third as many wavevectors for the carriers, the mobility is 7% higher. That is for the mean. The coarser mesh gives 12 along a, 16 along b and 5.6 along c.", "The holes are so heavy that they may be trapped as polarons and hop. Their mobility would then be far lower than this."]}, "run_times": {"this_property": ["ABINIT, PBEsol search for band valleys with its ground state (10 atoms): 3.1 min on 32 vCPUs (Intel Xeon).", "ABINIT, PBEsol DFPT electron–phonon coupling with its ground state and iterative Boltzmann mobilities (10 atoms, 36-point q-mesh, k-meshes up to 16×16×10 near the band edge): 99 min on 60 vCPUs (AMD EPYC)."]}}